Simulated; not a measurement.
{"formula": "Y4GePSe2", "space_group": "P2/m", "property": "optical response and colour of a metal", "method": {"name": "r²SCAN", "program": "dft", "known_error": "In our tests on 21 metals, its reflectance near 633 nm missed the measured one by 4 percentage points in the median, but by 19 to 28 in copper, TiN and AuAl₂, and in an earlier test by 38 in VN."}, "notes": ["The spectrum is that of independent particles, without local fields or spin–orbit coupling. The free electrons' damping isn't calculated, but taken as 0.1 eV. The transitions between bands are smeared by 0.1 eV, and their lifetimes, which would smooth peaks and dips, are left out.", "A reflectance is a flat surface's at normal incidence, and the colour is that of its mirror reflection in daylight. They and ε are means over polarisations. The film is free-standing and has that mean ε, and the sunlight is AM1.5G. The sphere is far smaller than the wavelength, and a value for a range is a mean over photon energy.", "The lowest plasmon is taken as the first energy at which ε₁ rises through zero with an ε₂ under 2, or under 5 if that zero is sharp. The strongest peak of energy loss can lie far higher."], "structure": {"cell": {"a": 7.068, "b": 4.082, "c": 7.126, "beta": 109.32}, "sites": [["Y", "2m", 0.257, 0, 0.7687], ["Y", "2n", 0.2456, 0.5, 0.2342], ["Ge", "1a", 0, 0, 0], ["P", "1e", 0.5, 0.5, 0], ["Se", "1f", 0, 0.5, 0.5], ["Se", "1g", 0.5, 0, 0.5]], "relaxed_in": "r²SCAN", "starting_structure": "a calculated one from the Alexandria database"}, "values": {"unscreened_plasma_energy_of_free_electrons_eV": 3.74, "least_unscreened_plasma_energy_over_polarisations_eV": 3.57, "polarisation_of_plasmon_and_onset": "none, as they are those of the mean ε", "lowest_plasmon_eV": 1.07, "interband_onset_eV": null, "width_of_clear_window_above_plasmon_eV": 0.0, "reflectance_percent": {"450 nm": 29, "550 nm": 30, "633 nm": 32, "650 nm": 32}, "permittivity_at_633_nm": {"ε1": 5.9, "ε2": 8.0}, "interband_ε2": {"0.5 eV": 3.1, "0.75 eV": 0.88, "1 eV": 1.3, "1.25 eV": 2.4, "1.5 eV": 4.7, "2 eV": 7.7, "3 eV": 7.6, "5 eV": 7.2}, "colour_CIELAB": {"L*": 62, "a*": 2, "b*": 2, "C*": 2}, "sunlight_absorbed_by_an_opaque_piece_percent": 64, "daylight_through_a_10_nm_film_percent": 49, "width_of_hyperbolic_range_eV": 0.0, "absorption_of_a_small_sphere_in_water_um2_per_um3": {"400 to 700 nm": 13, "700 to 1350 nm": 11}, "mean_interband_ε2_from_800_to_2500_nm": 2.1}, "ground_state": {"method": "r²SCAN", "program": "dft", "energy_above_hull_meV_per_atom": 0, "magnetic_order": "none"}, "notes_on_the_results": {"notes": ["The free electrons' plasma energy is 3.74 eV (3.8 along b, 3.8 along a and 3.6 perpendicular to the ab plane). With the transitions between bands, the lowest plasmon lies at 1.07 eV, where the mean ε₁ rises through zero and ε₂, with the free electrons' part, is 2.7. With such a loss a zero counts only if its width is under a fifth of its energy, and this one's width is 0.20 eV, which depends on the assumed damping.", "Up to 8 eV, the mean ε₂ of the transitions between bands has local peaks of 7.9 at 1.9 eV and 8.8 at 5.6 eV. It is already over 1 at 0.3 eV, the lowest energy that is looked at, so no onset is given. But it falls under 1 higher up. Counting only energies below 5 eV, it stays there longest from 0.70 eV, and that stretch ends at 0.89 eV. It is over 1 at the plasmon, so no clear window, in which it would stay under 1, opens there.", "Between 0.5 and 5 eV, a small sphere of it in water absorbs with its most prominent peak at 0.96 eV, where its cross-section for each volume is 36 μm² per μm³ and ε is −2.7 + 1.8i for the polarisation that absorbs most. The sphere's plasmon needs ε₁ near −3.5 and a small ε₂.", "From 6.03 eV to 7.10 eV, ε₁ is negative for one polarisation and positive for another. But to count as hyperbolic it has to be larger in size than ε₂ in both, and no such range is 0.05 eV wide. Within that stretch it comes nearest at 6.84 eV, where ε is −1.2 + 7.2i along b and 1.2 + 7.4i nearly perpendicular to the ab plane."]}, "run_times": {"this_property": ["r²SCAN single point with independent-particle optics (8 atoms, 324 k-points, 124 bands, k·p interpolation between the k-points): 2.3 min on 4 vCPUs (AMD EPYC)."]}}